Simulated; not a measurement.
{"formula": "Ca2Pd3Si5", "space_group": "Ibam", "property": "Bader charges", "method": {"name": "r²SCAN, with Bader's analysis of the density", "program": "our DFT code", "known_error": "In our tests on over 100 crystals, our DFT code's and VASP's mean charges of an element differed by 0.01 e in the median, and by about 0.3 e at most, in perchlorates, where our DFT code's match a calculation with all the electrons."}, "notes": ["Sites are numbered by element in the order of the structure's list, and are given only where an element's atoms differ by 0.05 e or more.", "A Bader charge is not an oxidation state: in a salt it's usually smaller, and in an alloy it also counts how the atoms share the space.", "Our own script averages the atoms' charges, and gives any maximum of the density on a bond between two like atoms of a non-metal or metalloid to those atoms.", "Electrons between the atoms, as in an electride, count as an atom's unless the density has a maximum there."], "values": {"mean_charges_e": {"Ca": 1.4, "Pd": -1.05, "Si": 0.07}, "charges_of_unlike_sites_e": {"Pd1": -0.76, "Pd2": -1.19, "Si1": 0.26, "Si2": 0.08, "Si3": -0.04}, "mean_basin_volumes_Å3": {"Ca": 13.0, "Pd": 20.9, "Si": 16.7}}, "structure": {"cell": {"a": 10.047, "b": 11.812, "c": 5.805}, "sites": [["Ca", "8j", 0.2347, 0.3714, 0], ["Pd", "4a", 0, 0, 0.25], ["Pd", "8j", 0.1123, 0.6376, 0], ["Si", "4b", 0.5, 0, 0.25], ["Si", "8g", 0, 0.2248, 0.25], ["Si", "8j", 0.15, 0.1133, 0]], "relaxed_in": "r²SCAN", "starting_structure": "a calculated one from the Open Quantum Materials Database"}, "ground_state": {"method": "r²SCAN", "program": "our DFT code", "energy_above_hull_meV_per_atom": 9, "magnetic_order": "none"}, "run_times": {"this_property": ["Our DFT code, r²SCAN single point with Bader charges (20 atoms, 288 k-points): 20 s on 16 vCPUs (AMD EPYC)."]}}